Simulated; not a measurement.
{"formula": "Sr2NiSbO6", "space_group": "I4/m", "property": "orbital make-up of the electronic states", "method": {"name": "r²SCAN+U (U = 2.4 eV on Ni), with Löwdin's projections of the states", "program": "our DFT code", "known_error": "In our tests on eleven compounds of Cr to Ni, VASP's U, which acts on other orbitals than our DFT code's, gave the d states 1 to 9 points more of the valence edge, in one made the lowest empty state another band's, and moved the d states' centre up by up to 0.4 eV and the anion's p down by up to 0.6 in the five where those were compared, while another choice of orbitals often changes a share by 10 to 60% of itself."}, "notes": ["Our DFT code projects the states on free atoms' orbitals, made orthogonal by Löwdin's method, and our own script averages over energy, so counts and shares are approximate.", "A shell's centre is the mean energy of the middle 80% of its filled states, over all its element's atoms, and its marks are the means around their 10% and 90% points. Its count includes its share of the bonds, so a formally empty shell has one too.", "What a shell has below the lowest energy that is counted, as in the 2s bands of N, O and F, is left out, so its count can be short.", "Energies are from the valence-band top, and states are counted down to −12 eV, or −17 for Sb 5s. A shell may have gaps between its marks, so its centre is a mean and needn't be a level. Weight in a distant band can pull a mark far out, and the centre too.", "The U lowers the filled states of the shell that it acts on and raises the empty ones, so these figures depend on its size.", "The shares of the highest filled and the lowest empty state are means over any states that are degenerate with them. Those within 0.3 eV can differ, since a flatter band nearby can outweigh that state.", "The rest of the states lies in shells that aren't named, such as most elements' outer s, or in no orbital, as between the atoms. Most metals' empty p shells aren't projected on, so their neighbours' counts and shares take in part of that weight.", "The empty d shell of Sr is projected on for the shares, and not for the counts.", "The d shell of Sr is wide enough to take in part of the neighbours' states, so its weight in the filled states can be too high.", "These states are calculated without spin–orbit coupling, which would split Sb 5p.", "The remaining notes are on the crystal's structure and ground state.", "In our tests on oxides, the gap in r²SCAN with a U missed measured ones by 0.5 eV on average, and was about as often too wide as too narrow.", "r²SCAN+U can choose the wrong magnetic order, or give one to a crystal that really has none."], "caution": "The crystal's structure or ground state is in some doubt; see the notes after the results.", "values": {"filled_shells": {"Ni 3d": {"electrons_per_atom": 8.0, "centre_eV": -3.52, "lower_mark_eV": -5.3, "upper_mark_eV": -1.1}, "Sb 5s": {"electrons_per_atom": 0.6, "centre_eV": -8.2, "lower_mark_eV": -8.6, "upper_mark_eV": -5.7}, "Sb 5p": {"electrons_per_atom": 1.0, "centre_eV": -4.75, "lower_mark_eV": -6.0, "upper_mark_eV": -2.0}, "O 2p": {"electrons_per_atom": 5.2, "centre_eV": -2.19, "lower_mark_eV": -5.4, "upper_mark_eV": -0.6}}, "shares_within_0.3_eV_of_the_valence_band_top_percent": {"O 2p": 91, "Ni 3d": 6, "Sr 4d": 2, "the rest": 2}, "shares_within_0.3_eV_of_the_conduction_band_bottom_percent": {"O 2p": 61, "Ni 3d": 31, "Sb 5p": 2, "Sb 5s": 1, "Sr 4d": 1, "the rest": 5}, "shares_of_the_highest_filled_state_percent": {"O 2p": 76, "Ni 3d": 19, "Sb 5s": 1, "the rest": 4}, "shares_of_the_lowest_empty_state_percent": {"O 2p": 66, "Ni 3d": 26, "Sb 5s": 3, "the rest": 4}, "other_spins_edge_below_the_valence_band_top_eV": 0.23, "other_spins_edge_above_the_conduction_band_bottom_eV": 1.35, "top_and_bottom_have_opposite_spins": false}, "structure": {"cell": {"a": 5.434, "c": 8.236}, "sites": [["Sr", "4d", 0, 0.5, 0.25], ["Ni", "2a", 0, 0, 0], ["Sb", "2b", 0, 0, 0.5], ["O", "4e", 0, 0, 0.2621], ["O", "8h", 0.1995, 0.2904, 0]], "relaxed_in": "r²SCAN+U (U = 2.4 eV on Ni)", "starting_structure": "a calculated one from the Alexandria database"}, "ground_state": {"method": "r²SCAN+U", "program": "our DFT code", "energy_above_hull_meV_per_atom": 37, "magnetic_order": "ferromagnetic"}, "notes_on_the_results": {"notes": ["The remaining notes are on the crystal's structure and ground state.", "The gap depends on the magnetic order: on the k-points of the final runs in r²SCAN+U, an order with opposed spins at +10.1 meV per Ni has a gap about 0.3 eV wider than the given order's.", "The electrons with a U may settle in several states, and this is the lowest that a search found in this cell."]}, "run_times": {"this_property": ["Our DFT code, r²SCAN+U single point with density of states, 2 runs (10 atoms, 7×7×7 k-mesh, 14×14×14 k-mesh for the density of states, spin-polarised): 40 to 48 s each on 16 vCPUs (AMD EPYC).", "Of these, the runs added for the analysis of the shells (methods run: r²SCAN+U) used 13 vCPU-minutes.", "Of these, the runs added for the analysis of the band edges (methods run: r²SCAN+U) used 11 vCPU-minutes.", "A calculation may also rest on runs that weren't added for it."]}}